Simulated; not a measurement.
{"formula": "MgSnF6", "space_group": "Fm-3m", "property": "refractive index and optical absorption", "method": {"name": "r²SCAN by independent particles, moved to HSE06's gap, without excitons, local fields, phonons or spin–orbit coupling", "program": "dft", "known_error": "In our tests on 54 crystals with direct gaps over 1.2 eV, it missed the refractive index measured below the gap by 3% on average, while Abbe numbers were about a quarter too high, and absorption near the edge was often only half the measured."}, "notes": ["The onsets rest on HSE06's gap, which is too narrow in such halides, and leave out excitons, which lower a real edge and so take back part of that error. In our tests on five, that gap lay from 1.5 eV under the measured edge of absorption to 0.3 above it.", "The remaining notes are on the crystal's structure and ground state.", "The gap of a halide in r²SCAN is typically 25 to 35% too narrow, by our tests."], "caution": "The crystal's structure or ground state is in some doubt; see the notes after the results.", "values": {"refractive_index_at_long_wavelengths": 1.36, "electronic_permittivity": 1.85, "refractive_index_at_589_nm": 1.37, "abbe_number": 96, "onset_of_direct_absorption_at_1_per_μm_eV": 8.26, "onset_above_band_gap_eV": 0.68, "onset_of_direct_absorption_at_10_per_μm_eV": 8.51, "direct_absorption_at_589_nm_per_μm": 0, "efficiency_of_an_ideal_solar_cell_0.5_μm_thick_by_direct_absorption_percent": 0.0}, "structure": {"cell": {"a": 7.878}, "sites": [["Mg", "4a", 0, 0, 0], ["Sn", "4b", 0.5, 0.5, 0.5], ["F", "24e", 0.2507, 0, 0]], "relaxed_in": "r²SCAN", "starting_structure": "a calculated one from the Open Quantum Materials Database"}, "ground_state": {"method": "r²SCAN", "program": "dft", "energy_above_hull_meV_per_atom": 12, "magnetic_order": "none"}, "notes_on_the_results": {"notes": ["Every transition is moved up by 1.46 eV, which makes the least direct gap 7.58 eV, as in HSE06. That is also its band gap.", "The transition across r²SCAN's least direct gap, at Γ, is forbidden or nearly so: its Kane energy 2|p|²/m is under 0.01 eV. The first transition at that point whose mean Kane energy is 1 eV or more lies 0.68 eV higher.", "Direct absorption that is under 1 per μm, but can still matter in a thick piece, begins at the least direct gap of 7.58 eV.", "Up to 15 eV, the mean ε₂, smoothed by 0.1 eV, has peaks of 1.1 at 9.7 eV, 2.1 at 12.3 eV and 1.2 at 12.9 eV.", "The remaining notes are on the crystal's structure and ground state.", "The crystal lies 12 meV per atom above another structure of this formula, one from the Materials Project in space group R-3."]}, "run_times": {"this_property": ["HSE06 single point (8 atoms, 4×4×4 k-mesh): 8 s on 16 vCPUs (AMD EPYC).", "r²SCAN single point with independent-particle optics (8 atoms, 5×5×5 k-mesh, 61 bands, k·p interpolation between the k-points): 22 s on 4 vCPUs (AMD EPYC).", "r²SCAN single point with independent-particle optics (8 atoms, 5×5×5 k-mesh, 1 k-point for the optics, 18 empty bands): 6 s on 4 vCPUs (AMD EPYC).", "Together these used 4.0 vCPU-minutes."]}}